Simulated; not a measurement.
{"formula": "Zn2GeSiP4", "space_group": "I-4", "property": "quasiparticle band gap", "method": {"name": "G₀W₀ from r²SCAN, without phonons or spin–orbit coupling, but for the values that name the coupling", "program": "dft", "known_error": "In our tests on 44 semiconductors without heavy atoms, none an oxide, G₀W₀ from r²SCAN missed the measured band gap by 0.15 eV on average, and was more often too wide."}, "notes": ["Those differ slightly, which adds to the error of any difference between the runs, and can by itself fail a check.", "For the gap with spin–orbit coupling, each band edge is moved as the coupling moves it in r²SCAN.", "The DFT code gives the quasiparticle levels, and our own scripts extrapolate them in plane waves and k-points and interpolate them onto a denser mesh of k-points.", "Coordinates of k are in the reciprocal axes of the conventional cell."], "values": {"band_gap_eV": 2.05, "gap_type": "indirect", "valence_top_at": "Γ", "conduction_bottom_at": "zone-boundary point k = (0, 0, 1)", "least_direct_gap_eV": 2.18, "least_direct_gap_at": "Γ", "numerical_error_eV": 0.07, "quasiparticle_weight_at_valence_top": 0.77, "quasiparticle_weight_at_conduction_bottom": 0.79, "gap_between_the_same_states_in_r²SCAN_eV": 1.39, "gap_between_the_same_states_with_bare_exchange_eV": 6.8, "band_gap_with_spin_orbit_eV": 2.05, "least_direct_gap_with_spin_orbit_eV": 2.18}, "structure": {"cell": {"a": 5.413, "c": 10.595}, "sites": [["Zn", "2a", 0, 0, 0], ["Zn", "2c", 0, 0.5, 0.25], ["Ge", "2b", 0, 0, 0.5], ["Si", "2d", 0, 0.5, 0.75], ["P", "8g", 0.2395, 0.2563, 0.6277]], "relaxed_in": "r²SCAN", "starting_structure": "a calculated one from the Open Quantum Materials Database"}, "ground_state": {"method": "r²SCAN", "program": "dft", "energy_above_hull_meV_per_atom": 0, "band_gap_eV": 1.39, "magnetic_order": "none"}, "notes_on_the_results": {"notes": ["On 75 k-points, with the screening and the empty bands cut off at 100 eV, G₀W₀'s gap is an unconverged 1.95 eV. Extrapolating the mesh, from 32 and 75 points, changes that by +0.02 eV. Extrapolating the basis, by runs with harder PAW files and cutoffs of up to 260 eV on a coarser mesh, and by a remainder that is fitted to higher cutoffs in small cells, changes it by +0.09 eV. The numerical error is about ±0.07 eV, mostly from the basis.", "Spin–orbit coupling changes r²SCAN's gap by under 0.02 eV."]}, "run_times": {"this_property": ["G₀W₀@r²SCAN quasiparticle energies with their ground state, 2 runs (8 atoms, 383 bands, 100 eV screening cutoff): 9 s (4 k-points) and 38 s (32 k-points) on 4 vCPUs (AMD EPYC).", "G₀W₀@r²SCAN quasiparticle energies with their ground state (8 atoms, 75 k-points, 383 bands, 100 eV screening cutoff): 14 s on 16 vCPUs (AMD EPYC).", "G₀W₀@r²SCAN quasiparticle energies with their ground state, 3 runs (8 atoms, 4 k-points): from 46 s (418 bands, 105 eV screening cutoff) to 5.7 min (1,517 bands, 260 eV screening cutoff) on 4 vCPUs (AMD EPYC), summing to 7.8 min.", "r²SCAN single point with band energies (8 atoms, 75 k-points, bands at 17 k-points): 13 s on 4 vCPUs (Intel Xeon Platinum 8259CL).", "r²SCAN+SOC single point with band energies (8 atoms, 75 k-points, with a search for the band edges over many further k-points): 45 s on 4 vCPUs (Intel Xeon Platinum 8488C).", "Together these used 42 vCPU-minutes."]}}